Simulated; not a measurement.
{"formula": "C16H16N2O4Zn", "space_group": "P2/c", "property": "band gap under pressure", "method": {"name": "r²SCAN+rVV10, from cells of slightly less and more volume with the shape and atoms relaxed, at 0 K", "program": "dft", "known_error": "In our tests of r²SCAN on nine mostly stiff crystals without moments, the gap's dE/d ln V was on average 1.0 eV from the measured one and its dE/dP 7 meV per GPa, though a soft crystal's error per GPa can be many times that."}, "notes": ["Its molecules, chains or layers are only weakly bound to one another, so the modulus, and any slope per GPa, is rough.", "The remaining notes are on the crystal's structure and ground state.", "The gap in r²SCAN+rVV10 is typically 20 to 30% too narrow, by our tests."], "caution": "Some of these results are doubtful; see the notes after them.", "values": {"gap_slope_with_pressure_meV_per_GPa": null, "gap_slope_with_log_volume_eV": null, "least_direct_gap_slope_with_log_volume_eV": null, "hydrostatic_bulk_modulus_GPa": 9.1}, "structure": {"cell": {"a": 9.106, "b": 5.522, "c": 17.401, "beta": 114.65}, "sites": [["N", "4g", 0.1645, 0.1115, 0.3322], ["H", "4g", 0.043, 0.272, 0.5355], ["H", "4g", 0.0625, 0.1722, 0.4159], ["H", "4g", 0.2443, 0.3615, 0.5586], ["H", "4g", 0.2765, -0.0272, 0.7546], ["H", "4g", 0.2016, 0.1351, 0.6203], ["H", "4g", 0.2386, 0.1244, 0.0229], ["H", "4g", 0.4556, 0.2859, 0.8512], ["H", "4g", 0.4593, 0.3907, 0.07], ["Zn", "2e", 0, 0.3392, 0.25], ["C", "4g", 0.1452, 0.5001, 0.143], ["C", "4g", 0.1624, 0.3058, 0.5862], ["C", "4g", 0.1538, 0.0699, 0.4055], ["C", "4g", 0.2719, 0.0165, 0.8143], ["C", "4g", 0.2503, 0.096, 0.964], ["C", "4g", 0.3706, 0.1892, 0.8687], ["C", "4g", 0.3609, 0.233, 0.9458], ["C", "4g", 0.4584, 0.41, 0.0076], ["O", "4g", 0.059, 0.4372, 0.6823], ["O", "4g", 0.2072, 0.2973, 0.1473]], "relaxed_in": "r²SCAN+rVV10", "starting_structure": "a measured one from the Crystallography Open Database"}, "ground_state": {"method": "r²SCAN+rVV10", "program": "dft", "energy_above_hull_meV_per_atom": 174, "band_gap_eV": 2.54, "magnetic_order": "none"}, "notes_on_the_results": {"notes": ["With 2% less and more volume (steps of 0.02 in ln V), and the shape and atoms relaxed, the pressure changes by +0.19 and −0.17 GPa, which is a bulk modulus of 9.1 GPa. Each 1% of volume changes a by 1.41%, b by −0.07% and c by −0.15%, and the angles too.", "The r²SCAN+rVV10 gap changes by −8 meV when squeezed and by −10 meV when stretched. Those make no single slope. The squeezed side alone gives a dE/d ln V of 0.40 eV and the stretched side −0.49, and neither counts as a result.", "The least direct gap changes by −6 meV when squeezed and by −11 meV when stretched. Those make no single slope. The squeezed side alone gives a dE/d ln V of 0.32 eV and the stretched side −0.56, and neither counts as a result.", "The remaining notes are on the crystal's structure and ground state.", "The crystal's relaxation moved far from the starting structure.", "Its volume ends 8% smaller than in the measured structure from which it began. The calculation leaves out thermal and zero-point expansion."]}, "run_times": {"this_property": ["r²SCAN+rVV10 relaxation in a fixed cell, 9 runs (78 atoms, 60 k-points): from 25 s (1 step) to 1.9 min (10 steps) on 16 vCPUs (AMD EPYC), summing to 12 min.", "r²SCAN+rVV10 single point with band energies, 3 runs (78 atoms, 12 k-points): from 17 s (bands at 27 k-points) to 28 s (bands at 40 k-points) on 16 vCPUs (AMD EPYC), summing to 65 s.", "Together these used 3.5 vCPU-hours."]}}